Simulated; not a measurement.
{"series": "Binding of L, with a charge of −1, to give Cd(II) with 1 × L, at a net charge of +1", "what_changes": "the ligand L", "about": "These values are gathered from the members' own records, and the series may have further members that aren't given here. A pair of members is compared in the methods that have both. The methods disagree on it if two put it in opposite orders, each by more than any stated margin, and it's otherwise too close to tell if one is within that margin. Signs are counted likewise. A percentage is null where the mean size is within the margin. Agreement between methods doesn't show that they're right.", "quantities": [{"quantity": "log₁₀ K of binding, with 12 outer waters", "methods_and_checks": ["Single points in def2-TZVPD and SMD water, with any CCSD(T) in a local approximation (DLPNO) and near its basis limit, on B3LYP-D4's structures and vibrations of the lowest forms that a learned potential proposed, at 25 °C. Any CCSD(T) has ωB97M-V's outer waters. All methods share their arrangements, which scatter by about 6 kJ/mol a solute, so small differences between members may be chance. Against 553 binding constants that were measured, or follow from measured constants, ωB97M-V's values with 12 outer waters were 2.5 powers of ten off on average (50% of their mean size), with a mean error of +1.8. The other methods' average misses were: PBE0-D3(BJ) 3.3, r²SCAN-D4 2.9, CCSD(T) 2.5 (on 131). Between like-charged cases that differ only in the ion or the ligand, the 2741 changes were off by 67% of their measured mean size, and 92% of the 1754 of a power of ten or more had the right sign. Within one oxidation state, the 2708 changes were off by 67% of their measured mean size, and 92% of the 1736 of a power of ten or more had the right sign. The check of ωB97M-V, whose marks were 2 powers of ten, 50% and 85%, was missed."], "members": [{"member": "1,2,4-triazole, as C₂H₂N₃⁻", "note": "[Cd(H₂O)₇]²⁺ + C₂H₂N₃⁻ ⇌ [Cd(C₂H₂N₃)(H₂O)₅]⁺ + 2 H₂O.", "ωB97M-V": 5.8, "PBE0-D3(BJ)": 7.7, "r²SCAN-D4": 6.3, "CCSD(T)": 6.7}, {"member": "5-aminotetrazolate, as CH₂N₅⁻", "note": "[Cd(H₂O)₇]²⁺ + CH₂N₅⁻ ⇌ [Cd(CH₂N₅)(H₂O)₅]⁺ + 2 H₂O.", "ωB97M-V": 5.3, "PBE0-D3(BJ)": 7.0, "r²SCAN-D4": 5.3, "CCSD(T)": 6.0}, {"member": "acetate, as C₂H₃O₂⁻", "note": "[Cd(H₂O)₇]²⁺ + C₂H₃O₂⁻ ⇌ [Cd(C₂H₃O₂)(H₂O)₅]⁺ + 2 H₂O.", "ωB97M-V": 2.2, "PBE0-D3(BJ)": 5.0, "r²SCAN-D4": 3.2}, {"member": "acetylacetonate, as C₅H₇O₂⁻", "note": "[Cd(H₂O)₇]²⁺ + C₅H₇O₂⁻ ⇌ [Cd(C₅H₇O₂)(H₂O)₄]⁺ + 3 H₂O.", "ωB97M-V": 5.6, "PBE0-D3(BJ)": 8.0, "r²SCAN-D4": 6.0}, {"member": "benzotriazole, as C₆H₄N₃⁻", "note": "[Cd(H₂O)₇]²⁺ + C₆H₄N₃⁻ ⇌ [Cd(C₆H₄N₃)(H₂O)₅]⁺ + 2 H₂O.", "ωB97M-V": 4.1, "PBE0-D3(BJ)": 5.3, "r²SCAN-D4": 3.5}, {"member": "bromide, as Br⁻", "note": "[Cd(H₂O)₇]²⁺ + Br⁻ ⇌ [CdBr(H₂O)₅]⁺ + 2 H₂O.", "ωB97M-V": 2.5, "PBE0-D3(BJ)": 5.0, "r²SCAN-D4": 3.3, "CCSD(T)": 4.5}, {"member": "chloride, as Cl⁻", "note": "[Cd(H₂O)₇]²⁺ + Cl⁻ ⇌ [CdCl(H₂O)₅]⁺ + 2 H₂O.", "ωB97M-V": 3.5, "PBE0-D3(BJ)": 5.1, "r²SCAN-D4": 3.5, "CCSD(T)": 5.6}, {"member": "fluoride, as F⁻", "note": "[Cd(H₂O)₇]²⁺ + F⁻ ⇌ [CdF(H₂O)₅]⁺ + 2 H₂O.", "ωB97M-V": 1.4, "PBE0-D3(BJ)": 3.6, "r²SCAN-D4": 2.3, "CCSD(T)": 3.8}, {"member": "glycinate, as C₂H₄NO₂⁻", "note": "[Cd(H₂O)₇]²⁺ + C₂H₄NO₂⁻ ⇌ [Cd(C₂H₄NO₂)(H₂O)₄]⁺ + 3 H₂O.", "ωB97M-V": 6.1, "PBE0-D3(BJ)": 9.8, "r²SCAN-D4": 6.5, "CCSD(T)": 8.1}, {"member": "imidazole, as C₃H₃N₂⁻", "note": "[Cd(H₂O)₇]²⁺ + C₃H₃N₂⁻ ⇌ [Cd(C₃H₄N₂)(OH)(H₂O)₄]⁺ + 2 H₂O.", "ωB97M-V": 10.8, "PBE0-D3(BJ)": 13.6, "r²SCAN-D4": 12.1, "CCSD(T)": 11.9}, {"member": "nitrate, as NO₃⁻", "note": "[Cd(H₂O)₇]²⁺ + NO₃⁻ ⇌ [Cd(NO₃)(H₂O)₅]⁺ + 2 H₂O.", "ωB97M-V": 1.4, "PBE0-D3(BJ)": 3.4, "r²SCAN-D4": 2.4}, {"member": "peroxide, as HO₂⁻", "note": "[Cd(H₂O)₇]²⁺ + HO₂⁻ ⇌ [Cd(HO₂)(H₂O)₅]⁺ + 2 H₂O. Its record lists a doubt.", "ωB97M-V": 3.6, "PBE0-D3(BJ)": 5.6, "r²SCAN-D4": 3.9, "CCSD(T)": 5.3}, {"member": "phosphate, as H₂PO₄⁻", "note": "[Cd(H₂O)₇]²⁺ + H₂PO₄⁻ ⇌ [Cd(H₂PO₄)(H₂O)₅]⁺ + 2 H₂O.", "ωB97M-V": 2.0, "PBE0-D3(BJ)": 5.1, "r²SCAN-D4": 2.5, "CCSD(T)": 3.1}, {"member": "pyrazole, as C₃H₃N₂⁻", "note": "[Cd(H₂O)₇]²⁺ + C₃H₃N₂⁻ ⇌ [Cd(C₃H₃N₂)(H₂O)₅]⁺ + 2 H₂O.", "ωB97M-V": 6.7, "PBE0-D3(BJ)": 8.4, "r²SCAN-D4": 5.9, "CCSD(T)": 7.7}, {"member": "silicate, as H₃SiO₄⁻", "note": "[Cd(H₂O)₇]²⁺ + H₃SiO₄⁻ ⇌ [Cd(H₃SiO₄)(H₂O)₅]⁺ + 2 H₂O.", "ωB97M-V": 3.0, "PBE0-D3(BJ)": 5.0, "r²SCAN-D4": 3.0, "CCSD(T)": 4.5}], "agreement": {"margin": 0.5, "all methods": {"on_each_member's_sign": {"agree": 15, "disagree": 0}, "on_each_pair's_order": {"agree": 75, "disagree": 2, "too_close_to_tell": 28}}, "PBE0-D3(BJ) against ωB97M-V": {"on_each_member's_sign": {"agree": 15, "disagree": 0}, "on_each_pair's_order": {"agree": 79, "disagree": 1, "too_close_to_tell": 25}, "mean_difference": 2.24, "mean_absolute_difference_as_percent_of_the_mean_size": 52.5, "mean_absolute_difference_in_changes_between_members_as_percent_of_their_mean_size": 26.7}, "r²SCAN-D4 against ωB97M-V": {"on_each_member's_sign": {"agree": 15, "disagree": 0}, "on_each_pair's_order": {"agree": 79, "disagree": 1, "too_close_to_tell": 25}, "mean_difference": 0.38, "mean_absolute_difference_as_percent_of_the_mean_size": 13.3, "mean_absolute_difference_in_changes_between_members_as_percent_of_their_mean_size": 24.4}, "CCSD(T) against ωB97M-V": {"on_each_member's_sign": {"agree": 11, "disagree": 0}, "on_each_pair's_order": {"agree": 46, "disagree": 1, "too_close_to_tell": 8}, "mean_difference": 1.5, "mean_absolute_difference_as_percent_of_the_mean_size": 32.5, "mean_absolute_difference_in_changes_between_members_as_percent_of_their_mean_size": 22.3}}}, {"quantity": "log₁₀ K of binding, with no outer waters", "methods_and_checks": ["Single points in def2-TZVPD and SMD water, with any CCSD(T) in a local approximation (DLPNO) and near its basis limit, on B3LYP-D4's structures and vibrations of the lowest forms that a learned potential proposed, at 25 °C. Each species' form was chosen by ωB97M-V, allowing for outer waters, and so needn't be its lowest without them, or in another method. Against 553 binding constants that were measured, or follow from measured constants, ωB97M-V's values with no outer waters were 9.3 powers of ten off on average (185% of their mean size), with a mean error of +9.3. Between like-charged cases that differ only in the ion or the ligand, the 2741 changes were off by 121% of their measured mean size, and 93% of the 1754 of a power of ten or more had the right sign. Within one oxidation state, the 2708 changes were off by 120% of their measured mean size, and 93% of the 1736 of a power of ten or more had the right sign. The check of ωB97M-V, whose marks were 2 powers of ten, 50% and 85%, was missed."]}, {"quantity": "the product's shortest bond from the centre to that ligand, in Å", "methods_and_checks": ["B3LYP-D4 in C-PCM water, with no outer waters. Each species' form was chosen by ωB97M-V, allowing for outer waters, and so needn't be its lowest without them, or in another method."], "members": [{"member": "1,2,4-triazole, as C₂H₂N₃⁻", "note": "In [Cd(C₂H₂N₃)(H₂O)₅]⁺.", "B3LYP-D4": 2.225}, {"member": "5-aminotetrazolate, as CH₂N₅⁻", "note": "In [Cd(CH₂N₅)(H₂O)₅]⁺.", "B3LYP-D4": 2.246}, {"member": "acetate, as C₂H₃O₂⁻", "note": "In [Cd(C₂H₃O₂)(H₂O)₆]⁺.", "B3LYP-D4": 2.249}, {"member": "acetylacetonate, as C₅H₇O₂⁻", "note": "In [Cd(C₅H₇O₂)(H₂O)₅]⁺.", "B3LYP-D4": 2.321}, {"member": "benzotriazole, as C₆H₄N₃⁻", "note": "In [Cd(C₆H₄N₃)(H₂O)₅]⁺.", "B3LYP-D4": 2.228}, {"member": "bromide, as Br⁻", "note": "In [CdBr(H₂O)₅]⁺.", "B3LYP-D4": 2.617}, {"member": "chloride, as Cl⁻", "note": "In [CdCl(H₂O)₅]⁺.", "B3LYP-D4": 2.485}, {"member": "fluoride, as F⁻", "note": "In [CdF(H₂O)₅]⁺.", "B3LYP-D4": 2.137}, {"member": "glycinate, as C₂H₄NO₂⁻", "note": "In [Cd(C₂H₄NO₂)(H₂O)₄]⁺.", "B3LYP-D4": 2.298}, {"member": "imidazole, as C₃H₃N₂⁻", "note": "In [Cd(C₃H₄N₂)(OH)(H₂O)₄]⁺.", "B3LYP-D4": 2.228}, {"member": "nitrate, as NO₃⁻", "note": "In [Cd(NO₃)(H₂O)₅]⁺.", "B3LYP-D4": 2.491}, {"member": "peroxide, as HO₂⁻", "note": "In [Cd(HO₂)(H₂O)₅]⁺.", "B3LYP-D4": 2.213}, {"member": "phosphate, as H₂PO₄⁻", "note": "In [Cd(H₂PO₄)(H₂O)₅]⁺.", "B3LYP-D4": 2.276}, {"member": "pyrazole, as C₃H₃N₂⁻", "note": "In [Cd(C₃H₃N₂)(H₂O)₅]⁺.", "B3LYP-D4": 2.205}, {"member": "silicate, as H₃SiO₄⁻", "note": "In [Cd(H₃SiO₄)(H₂O)₅]⁺.", "B3LYP-D4": 2.198}]}]}